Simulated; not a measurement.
{"formula": "SrCa5P4", "space_group": "C2/m", "property": "electronic permittivity and Born charges", "method": {"name": "HSE06 perturbation theory, with the ions held, on the structure from r²SCAN+rVV10", "program": "dft", "known_error": "In our tests of HSE06 on 19 crystals without moments, the electronic permittivity was typically 2% from the measured one, and at worst 35% too low."}, "notes": ["The indices and the reflectance, at normal incidence, hold well below the gap and above the vibrations, and the polarisability is by Clausius and Mossotti's relation. A single permittivity is a mean over directions, and the single index and the reflectance follow from the mean electronic permittivity. The principal indices are listed lowest first, and the birefringence is their spread.", "Tensors have x along a and y in the plane of a and b, and a Born tensor is that of the atom at its site's listed position, with a row for each direction of the field. An element's sites are numbered in the structure's order."], "caution": "Some of these results are doubtful; see the notes after them.", "values": {"electronic_permittivity": 6.61, "refractive_index": 2.57, "principal_refractive_indices": [2.537, 2.57, 2.605], "birefringence": 0.069, "reflectance_below_the_gap": 0.194, "electronic_polarisability_Å3_per_formula_unit": 42.3, "electronic_permittivity_tensor": [[6.65, 0, -0.08], [0, 6.43, 0], [-0.08, 0, 6.74]], "born_charges_e": [{"site": "Sr", "mean": 2.28, "tensor": [[1.67, 0, 0.15], [0, 2.75, 0], [0.09, 0, 2.41]]}, {"site": "Ca1", "mean": 2.27, "tensor": [[1.56, 0, -0.33], [0, 3.0, 0], [-0.29, 0, 2.24]]}, {"site": "Ca2", "mean": 1.96, "tensor": [[2.13, 0, -0.18], [0, 1.71, 0], [-0.16, 0, 2.03]]}, {"site": "Ca3", "mean": 1.98, "tensor": [[2.17, 0, 0.22], [0, 1.66, 0], [0.13, 0, 2.11]]}, {"site": "P1", "mean": -3.01, "tensor": [[-3.01, 0, 0.1], [0, -2.94, 0], [0.09, 0, -3.07]]}, {"site": "P2", "mean": -3.2, "tensor": [[-2.91, 0, -0.05], [0, -3.3, 0], [0.03, 0, -3.4]]}]}, "structure": {"cell": {"a": 16.436, "b": 4.583, "c": 7.246, "beta": 95.22}, "sites": [["Sr", "2a", 0, 0, 0], ["Ca", "2c", 0, 0, 0.5], ["Ca", "4i", 0.3286, 0, 0.0065], ["Ca", "4i", 0.341, 0, 0.5245], ["P", "4i", 0.1909, 0, 0.2435], ["P", "4i", 0.463, 0, 0.2608]], "relaxed_in": "r²SCAN+rVV10", "starting_structure": "a calculated one from the Alexandria database"}, "ground_state": {"method": "r²SCAN+rVV10", "program": "dft", "energy_above_hull_meV_per_atom": 85, "magnetic_order": "none"}, "notes_on_the_results": {"notes": ["Where the gap without exact exchange is narrow or closed, as it is here, HSE06's electronic permittivity can be far off.", "The structure's stability wasn't tested in HSE06. In r²SCAN+rVV10 a vibration at Γ is imaginary, at 60i cm⁻¹.", "The remaining notes are on the crystal's structure and ground state.", "At its size, the gap in r²SCAN+rVV10 is typically 20 to 40% too narrow, by our tests, and can be under half the real one."]}, "run_times": {"this_property": ["HSE06 single point (10 atoms, 36 k-points): 23 s on 16 vCPUs (Intel Xeon).", "HSE06 DFPT permittivity and Born charges with their ground state (10 atoms, 36 k-points, 240-point k-mesh for the field's response in a reduced basis, 432-point k-mesh for the sum of the electric susceptibility, 12-point k-mesh for the exact exchange in that response): 30 min on 32 vCPUs (Intel Xeon).", "Together these used 16 vCPU-hours."]}}